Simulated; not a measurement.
{"material": "P6/mmm BaAg₅(10-10) on C2/m NbAs₂(001)", "family": "joints between two conductors", "design": {"substrate": "NbAs2", "film": "BaAg5", "fit": 1}, "method": "One abrupt interface between two stoichiometric slabs in vacuum, at 0 K, with the film strained to the substrate. Indices are on the axes of each space group's standard setting. Each crystal was relaxed beforehand in r²SCAN+rVV10 in VASP. The learned potential PET-MAD ranked its faces and endings, and with D3 chose the arrangement, and but for magnetic metals and some other magnets set the film's thinning and inner displacements and each slab's far face, which DFT holds as they are. r²SCAN+rVV10 in our DFT code (PAW, 480 eV, dipole correction) relaxed up to 6 Å on each side of the interface, and the same atoms of each slab alone, for up to three pairs of endings. The values are those of the pair with the highest work of separation less the cost of its two cuts, which is the potential's less what the bare slabs gain in DFT.", "check_against_measurements": {"summary": "The works were compared with published values for 30 pairs. The 6 pairs of solid elements, whose values rest on estimated surface energies, were 0.27 J/m² off (root mean square), but the 24 of a metal on a carbide, nitride or boride, mostly measured as liquid drops and then raised by 28% (the median by which the solid metals' calculated surface energies exceed their liquids' measured surface tensions), were 1.3 J/m² too high on average, and their differences hardly beat predicting none (1.15 against 1.26 J/m²). The work functions of 41 faces, nearly all of elements, were 0.31 eV off, and 0.11 eV too low on average. Works between other compounds, and the distance, are unchecked. About a fifth of the library was added after this comparison: most of its magnets, ordered alloys and semimetals, every crystal of over 24 atoms, and those with Pr, Nd or a noble gas.", "properties": {"work of separation": {"bar": "missed, with an error in a change of 1.18 J/m², against a bar of 0.45 and 1.44 for predicting no change", "least_change_taken_as_resolved": "1.45 J/m²"}, "contact potential": {"bar": "missed, with an error in a change of 0.41 eV, against a bar of 0.30 and 0.82 for predicting no change", "least_change_taken_as_resolved": "0.45 eV"}}}, "warnings": ["Nothing tests how far the two crystals would react in time, or whether this interface could be grown. Other faces, endings or oxygen contents can give very different values."], "caution": "Some of these results are doubtful; see the notes after them.", "substrate": {"formula": "NbAs2", "space_group": "C2/m", "lattice_lengths_A": [9.362, 3.405, 7.82], "face": "(001)", "cells_in_the_ending": 1, "outer_planes_before_relaxing": "As, Nb at 1.9 Å, As at 2.5 Å", "on_the_relaxed_bare_face": "each element's outermost atom lies at a depth of 0.0 Å for As and 1.7 Å for Nb", "bare_work_function_eV": 5.11}, "film": {"formula": "BaAg5", "space_group": "P6/mmm", "lattice_lengths_A": [5.825, 5.825, 4.541], "face": "(10-10)", "cells_in_the_ending": 1, "outer_planes_before_relaxing": "BaAg, Ag at 1.7 Å, Ag₂ at 2.5 Å", "on_the_relaxed_bare_face": "each element's outermost atom lies at a depth of 0.0 Å for Ba and 0.1 Å for Ag", "note": "The lattice lengths are the unstrained crystal's, and the bare levels the strained film's.", "bare_work_function_eV": 2.82}, "fit": "4 cells of BaAg₅(10-10) on 7 of NbAs₂(001), with [0001] along [100], in 111.6 Å² and 156 atoms; the film is strained by +3.1% and +2.3% in the plane and −2.7% along its normal", "values": {"work_of_separation_J_per_m2": 2.16, "shortest_distance_across_A": 2.47, "contact_potential_eV": -2.29}, "standard_errors": {"work_of_separation_J_per_m2": 0.19, "contact_potential_eV": 1.26, "shortest_distance_across_A": 0.06}, "definitions": {"work_of_separation_J_per_m2": "The energy to part the interface into two relaxed slabs, with the film still strained.", "shortest_distance_across_A": "The shortest distance between an atom of the substrate and one of the film.", "contact_potential_eV": "The film's work function less the substrate's, on the bare faces that join.", "standard_errors": "Rough allowances for tied endings, a field in a slab, charge in r²SCAN's bands or a semimetal's gap on the k-mesh. They aren't statistical, and leave out the method's own error."}, "search": ["the learned potential PET-MAD, with D3's dispersion, relaxed 48 placings of 6 pairs of endings, and has a work of separation of 2.08 J/m² for this one", "NbAs₂ ends, before relaxing and in one cell of its face, in As, Nb at 1.9 Å, As at 2.5 Å", "BaAg₅ ends, before relaxing and in one cell of its face, in BaAg, Ag at 1.7 Å, Ag₂ at 2.5 Å"], "other_endings": ["in the same DFT with NbAs₂ ending in Nb, As at 0.6 Å, As at 2.1 Å, Nb at 2.7 Å and BaAg₅ ending in Ag, Ag₂ at 0.8 Å, Ag at 1.7 Å, which ranks 0.29 J/m² behind: contact potential +0.24 eV and work of separation 1.78 J/m², with a bare work function of 4.00 eV for NbAs₂, a bare work function of 4.24 eV for BaAg₅ and Ag–As nearest across (its joined cell's furthest atom, of Ag, moved 1.45 Å; less sure, for a rearranged joined cell and a rearranged bare slab)", "in the same DFT with NbAs₂ ending in As, As at 0.4 Å, Nb at 2.3 Å, As at 2.9 Å, which ranks 0.46 J/m² behind: contact potential −2.21 eV and work of separation 1.60 J/m², with a bare work function of 5.04 eV for NbAs₂ and Ag–As nearest across (its joined cell's furthest atom, of As, moved 0.74 Å)", "another pair of endings ties with the first, in this ranking or in the potential's alone, so its values could have come first"], "bonding": "shortest distance across 2.47 Å (Ag–As, the film's atom first); contacts within 1.17 times their covalent radii and 0.7 Å of both atoms' shortest: Ag–As 4.5 per nm² at 2.47–2.71 Å, Ba–As 7.2 per nm² at 3.15–3.23 Å", "structure": {"cell_A": [[0.0, 9.362, 0.0], [-11.916, 4.681, 0.0], [0.0, 0.0, 40.32]], "symbols": "As Nb As As Nb As As Nb As As Nb As As Nb As As Nb As As Nb As As Nb As As Nb As As Nb As As Nb As As Nb As As Nb As As Nb As As Nb As As Nb As As Nb As As Nb As As Nb As As Nb As As Nb As As Nb As As Nb As As Nb As As Nb As As Nb As As Nb As As Nb As Ag Ag Ag Ag Ba Ag Ag Ag Ag Ag Ba Ag Ag Ag Ag Ag Ba Ag Ag Ag Ag Ag Ba Ag Ag Ag Ag Ag Ba Ag Ag Ag Ag Ag Ba Ag Ag Ag Ag Ag Ba Ag Ag Ag Ag Ag Ba Ag Ag Ag Ag Ag Ba Ag Ag Ag Ag Ag Ba Ag Ag Ag Ag Ag Ba Ag Ag Ag Ag Ag Ba Ag", "substrate_atoms": 84, "positions_from_the_learned_potential_A": [[-6.81, 3.14, 6.51], [-8.51, 11.0, 7.9], [-8.51, 4.29, 8.45], [-6.81, 11.49, 10.0], [-8.51, 9.48, 10.59], [-8.51, 3.96, 12.45], [-8.51, 10.91, 12.84], [-6.83, 10.09, 14.73], [-6.83, 3.4, 15.35], [-8.53, 10.62, 16.92], [-8.57, 4.1, 17.49], [-6.85, 2.83, 19.0], [-5.11, 7.82, 6.51], [-6.81, 6.32, 7.9], [-6.81, 8.98, 8.45], [-5.11, 6.81, 10.0], [-6.81, 4.8, 10.59], [-6.81, 8.64, 12.45], [-6.81, 6.23, 12.84], [-5.11, 5.38, 14.68], [-5.11, 8.05, 15.29], [-6.76, 5.93, 16.78], [-6.76, 8.54, 17.33], [-5.11, 8.7, 19.35], [-3.4, 3.14, 6.51], [-5.11, 11.0, 7.9], [-5.1, 4.29, 8.45], [-3.4, 2.13, 10.0], [-5.11, 9.48, 10.59], [-5.11, 3.96, 12.45], [-5.11, 10.91, 12.84], [-3.39, 10.09, 14.73], [-3.38, 3.4, 15.35], [-5.11, 10.64, 16.69], [-5.11, 3.87, 17.4], [-3.36, 2.82, 18.99], [-1.7, 7.82, 6.51], [-3.4, 6.32, 7.9], [-3.4, 8.98, 8.45], [-1.7, 6.81, 10.0], [-3.4, 4.8, 10.59], [-3.4, 8.64, 12.45], [-3.4, 6.23, 12.84], [-1.71, 5.4, 14.72], [-1.71, 8.09, 15.26], [-3.45, 5.94, 16.78], [-3.45, 8.54, 17.34], [-1.71, 6.99, 18.74], [-11.92, 7.82, 6.51], [-1.7, 1.64, 7.9], [-1.7, 4.29, 8.45], [-11.92, 6.81, 10.0], [-1.7, 9.48, 10.59], [-1.7, 3.96, 12.45], [-1.7, 1.55, 12.84], [-0.03, 0.7, 14.7], [-0.04, 3.39, 15.37], [-1.69, 1.25, 16.92], [-1.64, 4.1, 17.49], [-11.55, 8.94, 19.49], [-10.21, 12.5, 6.51], [-11.91, 11.0, 7.9], [-11.91, 13.66, 8.45], [-10.21, 11.49, 10.0], [-11.91, 9.48, 10.59], [-0.0, 8.64, 12.45], [-11.92, 10.91, 12.84], [-10.19, 10.06, 14.7], [-10.17, 12.75, 15.37], [-11.86, 10.68, 16.69], [-11.91, 13.24, 17.35], [-10.58, 4.26, 19.49], [-8.51, 7.82, 6.51], [-10.21, 6.32, 7.9], [-10.21, 8.98, 8.45], [-8.51, 6.81, 10.0], [-10.21, 4.8, 10.59], [-10.21, 8.64, 12.45], [-10.21, 6.23, 12.84], [-8.51, 5.4, 14.72], [-8.5, 8.08, 15.26], [-10.27, 6.0, 16.69], [-10.21, 8.57, 17.35], [-8.51, 6.99, 18.74], [-8.08, 9.33, 33.81], [-6.65, 6.99, 33.1], [-3.55, 6.99, 33.1], [-5.1, 9.33, 32.53], [-8.08, 9.33, 30.7], [-5.1, 6.99, 30.74], [-5.1, 9.32, 29.13], [-3.62, 6.99, 28.29], [-6.6, 6.99, 28.29], [-2.12, 9.32, 27.45], [-5.1, 9.33, 25.83], [-8.08, 6.98, 25.83], [-8.11, 9.34, 24.08], [-6.59, 7.05, 23.5], [-3.63, 7.06, 23.5], [-5.1, 9.41, 22.53], [-8.22, 9.69, 20.48], [-5.11, 6.98, 21.14], [-8.08, 4.65, 33.81], [-6.65, 11.67, 33.1], [-3.55, 2.31, 33.1], [-5.1, 4.65, 32.53], [-8.08, 4.65, 30.7], [-5.1, 2.3, 30.74], [-5.1, 4.64, 29.13], [-3.62, 2.31, 28.29], [-6.6, 11.67, 28.29], [-2.12, 4.64, 27.45], [-5.1, 4.65, 25.83], [-8.08, 11.67, 25.83], [-8.13, 4.62, 24.28], [-6.62, 11.68, 23.39], [-3.6, 2.31, 23.39], [-5.1, 4.68, 22.76], [-7.91, 4.94, 21.06], [-5.1, 2.51, 20.98], [-2.12, 4.65, 33.81], [-0.69, 2.31, 33.1], [-9.51, 6.99, 33.1], [-11.06, 9.33, 32.53], [-2.13, 4.65, 30.7], [-11.06, 6.99, 30.74], [-11.06, 9.32, 29.13], [-9.57, 6.99, 28.29], [-0.64, 2.31, 28.29], [-8.08, 9.32, 27.45], [-11.06, 9.33, 25.83], [-2.13, 2.3, 25.83], [-2.09, 4.63, 24.28], [-0.6, 2.28, 23.35], [-9.59, 6.97, 23.41], [-11.06, 9.26, 22.52], [-2.3, 4.93, 21.05], [-10.86, 6.84, 20.84], [-2.12, 9.33, 33.81], [-0.69, 6.99, 33.1], [-9.51, 11.67, 33.1], [-11.06, 4.65, 32.53], [-2.13, 9.33, 30.7], [-11.06, 11.67, 30.74], [-11.06, 4.64, 29.13], [-9.57, 11.67, 28.29], [-0.64, 6.99, 28.29], [-8.08, 4.64, 27.45], [-11.06, 4.65, 25.83], [-2.13, 6.98, 25.83], [-2.1, 9.34, 24.08], [-0.63, 6.97, 23.41], [-9.62, 11.63, 23.36], [-11.06, 4.57, 22.51], [-1.99, 9.7, 20.48], [-11.26, 11.52, 20.83]], "relaxed_positions_A": [[-6.81, 3.14, 6.51], [-8.51, 11.0, 7.9], [-8.51, 4.29, 8.45], [-6.81, 11.49, 10.0], [-8.51, 9.48, 10.59], [-8.51, 3.96, 12.45], [-8.51, 10.91, 12.84], [-6.81, 10.07, 14.72], [-6.81, 3.38, 15.35], [-8.52, 10.66, 16.79], [-8.51, 3.98, 17.47], [-6.72, 3.17, 19.2], [-5.11, 7.82, 6.51], [-6.81, 6.32, 7.9], [-6.81, 8.98, 8.45], [-5.11, 6.81, 10.0], [-6.81, 4.8, 10.59], [-6.81, 8.64, 12.45], [-6.81, 6.23, 12.84], [-5.11, 5.39, 14.69], [-5.11, 8.07, 15.34], [-6.8, 6.0, 16.74], [-6.8, 8.63, 17.4], [-5.1, 8.64, 19.37], [-3.4, 3.14, 6.51], [-5.11, 11.0, 7.9], [-5.1, 4.29, 8.45], [-3.4, 2.13, 10.0], [-5.11, 9.48, 10.59], [-5.11, 3.96, 12.45], [-5.11, 10.91, 12.84], [-3.4, 10.08, 14.72], [-3.4, 3.38, 15.35], [-5.11, 10.7, 16.72], [-5.11, 3.99, 17.39], [-3.49, 3.18, 19.2], [-1.7, 7.82, 6.51], [-3.4, 6.32, 7.9], [-3.4, 8.98, 8.45], [-1.7, 6.81, 10.0], [-3.4, 4.8, 10.59], [-3.4, 8.64, 12.45], [-3.4, 6.23, 12.84], [-1.71, 5.39, 14.72], [-1.7, 8.07, 15.3], [-3.41, 6.0, 16.74], [-3.41, 8.63, 17.4], [-1.69, 7.48, 18.98], [-11.92, 7.82, 6.51], [-1.7, 1.64, 7.9], [-1.7, 4.29, 8.45], [-11.92, 6.81, 10.0], [-1.7, 9.48, 10.59], [-1.7, 3.96, 12.45], [-1.7, 1.55, 12.84], [-0.0, 0.71, 14.71], [-0.01, 3.38, 15.36], [-1.7, 1.3, 16.79], [-1.71, 3.98, 17.47], [-11.84, 8.23, 19.31], [-10.21, 12.5, 6.51], [-11.91, 11.0, 7.9], [-11.91, 13.66, 8.45], [-10.21, 11.49, 10.0], [-11.91, 9.48, 10.59], [0.0, 8.64, 12.45], [-11.92, 10.91, 12.84], [-10.21, 10.07, 14.71], [-10.2, 12.74, 15.36], [-11.91, 10.68, 16.73], [-11.92, 13.3, 17.38], [-10.3, 3.59, 19.32], [-8.51, 7.82, 6.51], [-10.21, 6.32, 7.9], [-10.21, 8.98, 8.45], [-8.51, 6.81, 10.0], [-10.21, 4.8, 10.59], [-10.21, 8.64, 12.45], [-10.21, 6.23, 12.84], [-8.51, 5.39, 14.72], [-8.51, 8.07, 15.31], [-10.22, 6.0, 16.73], [-10.21, 8.62, 17.38], [-8.52, 7.49, 18.98], [-8.07, 9.86, 34.23], [-6.65, 7.53, 33.52], [-3.55, 7.52, 33.52], [-5.1, 9.87, 32.95], [-8.08, 9.86, 31.12], [-5.1, 7.52, 31.15], [-5.1, 9.86, 29.55], [-3.61, 7.52, 28.7], [-6.59, 7.53, 28.71], [-2.12, 9.86, 27.86], [-5.1, 9.87, 26.25], [-8.08, 7.52, 26.25], [-8.07, 9.85, 24.41], [-6.59, 7.52, 23.86], [-3.61, 7.51, 23.86], [-5.11, 9.89, 22.98], [-8.24, 10.18, 20.7], [-5.1, 7.49, 21.54], [-8.07, 5.18, 34.23], [-6.65, 12.21, 33.52], [-3.55, 2.84, 33.52], [-5.1, 5.18, 32.95], [-8.08, 5.18, 31.12], [-5.1, 2.84, 31.15], [-5.1, 5.18, 29.55], [-3.61, 2.84, 28.7], [-6.59, 12.21, 28.71], [-2.12, 5.18, 27.86], [-5.1, 5.19, 26.25], [-8.08, 12.2, 26.25], [-8.05, 5.16, 24.63], [-6.6, 12.2, 23.76], [-3.6, 2.82, 23.76], [-5.09, 5.17, 23.07], [-8.1, 5.3, 21.2], [-5.1, 2.93, 21.35], [-2.12, 5.18, 34.23], [-0.69, 2.84, 33.52], [-9.51, 7.52, 33.52], [-11.06, 9.87, 32.95], [-2.12, 5.18, 31.12], [-11.05, 7.52, 31.15], [-11.05, 9.86, 29.55], [-9.57, 7.52, 28.7], [-0.63, 2.85, 28.71], [-8.08, 9.86, 27.86], [-11.06, 9.87, 26.25], [-2.12, 2.84, 26.25], [-2.15, 5.16, 24.62], [-0.64, 2.87, 23.87], [-9.54, 7.47, 23.85], [-10.95, 9.86, 23.08], [-2.1, 5.29, 21.2], [-11.04, 7.52, 21.56], [-2.12, 9.86, 34.23], [-0.69, 7.53, 33.52], [-9.51, 12.2, 33.52], [-11.06, 5.18, 32.95], [-2.12, 9.86, 31.12], [-11.05, 12.2, 31.15], [-11.05, 5.18, 29.55], [-9.57, 12.2, 28.7], [-0.63, 7.53, 28.71], [-8.08, 5.18, 27.86], [-11.06, 5.19, 26.25], [-2.12, 7.52, 26.25], [-2.12, 9.85, 24.41], [-0.66, 7.47, 23.84], [-9.56, 12.23, 23.87], [-11.18, 5.18, 23.07], [-1.96, 10.18, 20.69], [-11.07, 12.2, 21.56]], "largest_force_eV_per_A": 0.038}, "notes_on_the_results": {"warnings": ["NbAs₂ has few states at its Fermi level, which its faces, strain or doping can therefore move, and it's calculated without spin–orbit coupling.", "Alone, the slab of NbAs₂ has rearranged, moving an atom of As by 1.8 Å. Its bare levels are that slab's, and the work is measured against it."]}, "run_times": ["structure search with the learned potential PET-MAD and D3 (156 atoms): 321 s on 16 vCPUs (Intel Xeon).", "r²SCAN+rVV10 relaxation of a slab in our DFT code, 9 runs (72 to 156 atoms): 45 to 2,782 s each on 16 vCPUs (AMD EPYC, Intel Xeon).", "r²SCAN+rVV10 single point of a slab in our DFT code, 3 runs (156 atoms): 402 to 531 s each on 60 vCPUs (AMD EPYC, Intel Xeon).", "r²SCAN+rVV10 single point of a slab in our DFT code, 5 runs (72 to 84 atoms): 67 to 200 s each on 16 vCPUs (AMD EPYC)."]}